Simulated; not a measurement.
{"material": "amorphous SiO₂/largely crystalline HfO₂ with an oxide layer of 50% Nb and 50% Tm, at 10.9×10¹⁴ cations/cm²", "family": "thinner and thicker dipole layers between amorphous silica and largely crystalline hafnia", "design": {"dopant": "Nb", "codopant": "Tm", "share": 50, "cations": 12}, "added_cations_1e14_per_cm2": {"Nb": 5.44, "Tm": 5.44}, "method": "Learned potentials made this structure. NEP89 quenched the two films, and PET-MAD relaxed them, and then, with every mass set to 25 u, melted the middle of the stack at 5000 K, held it at 3200 K for 4.5 ps, cooled it to 1400 K in 9 ps and then to 100 K, and relaxed it. r²SCAN in our DFT code at 500 eV (PAW, Γ point, dipole correction) then relaxed it for up to 12 steps, towards 0.12 eV/Å. Atoms tagged 0 stayed where the potentials put them, and those tagged 2 moved as one body. The undoped stacks' and crystalline oxides' values were calculated beforehand in our DFT code, with the same PAW files. A threshold shift is the vacuum step of a blank, which is the same stack with a layer of HfO₂, less this stack's. The learned potential is poor for open 4f shells, so it melted Lu in place of Tm, and only the DFT relaxation tells the two apart. There Tm is trivalent, with its 4f electrons held in the core, so their levels are left out of the gap. The blank's layer has as many cations as this one. What HSE06 adds to the blank is taken from a blank with eight. No cell was tested for whether bonds still join the silica to the hafnia.", "check_against_measurements": "At this dose the method failed its check. With La, Al and Y, mean shifts from the blank were 0.37 V off, where predicting no shift gives 0.29, though the three came out in the measured order. From the stack with no layer, which wasn't the check's zero, they were 0.20 V off. The measured values were interpolated or scaled from other doses, and the other elements and quantities are unchecked at this one. No measured shift was compared for Nb. No measured shift was compared for Tm.", "limits": "There is no silicon channel, gate metal or fixed charge, and the layer was put at the interface by hand. The potentials have no explicit long-range electrostatics. PET-MAD's energies favour large dipoles more than r²SCAN's do, so it probably exaggerates differences between layers. The slab's free faces can set its gap. The melt's height is fixed by an assumed volume for each oxide, which the added thickness mostly repeats.", "note": "This is one small glass. Its step scatters from glass to glass by 0.6 to 1.2 V, depending on the layer, so only the mean of many is a prediction. A state's shares are as our DFT code divides it among the atoms, and another division would give other shares.", "caution": "Some of these results are doubtful; see the notes after them.", "zero_of_the_shifts": "The blank only adds HfO₂ to HfO₂, which should shift nothing, yet its vacuum step lies 0.41 ± 0.05 V from that of the stack with no layer, for an unknown cause. So the zero of these shifts is unsure by about that much, and those from the blank were mostly more negative than the measured ones. This layer's mean shift is negative from the blank and positive from the stack with no layer, so the calculation doesn't show which way it moves a threshold.", "threshold_shift_of_all_cells_V": {"mean": -0.107, "standard_error": 0.078, "cells": 128, "mean_from_the_stack_with_no_layer": 0.303}, "r2SCAN": {"vacuum_step_hafnia_less_silica_eV": -2.746, "slab_gap_eV": 2.603, "highest_filled_state_shares": {"Si": 0.03, "O": 0.95, "Hf": 0.0, "Tm": 0.01, "Nb": 0.01}, "lowest_empty_state_shares": {"Si": 0.01, "O": 0.32, "Hf": 0.02, "Tm": 0.0, "Nb": 0.64}, "threshold_shift_V": 1.7, "largest_force_left_eV_per_angstrom": 0.124, "dopants": {"Nb": {"effective_coordination_number": 4.71, "oxygen_bond_angstrom": 1.927, "share_of_its_oxygens_on_Si": 0.28, "share_of_its_oxygens_on_Hf": 0.66}, "Tm": {"effective_coordination_number": 5.08, "oxygen_bond_angstrom": 2.187, "share_of_its_oxygens_on_Si": 0.59, "share_of_its_oxygens_on_Hf": 0.37}}, "Si_O_Si_bridges": 36, "oxygens_on_one_Si": 24, "O_O_bonds": 0}, "structure_from_the_learned_potentials": {"cell_angstrom": [10.5, 10.5, 31.0], "elements": "Si O O Si Si Si Si O O Si Si O Si O O O O O O Si O O Si O O O O Si O Si O Si O O O O O O Si O O O Si O Si O Si Si O Si O Si Si O O Si O O O O O O O Si O Si O O O O O O O O O Hf Hf Hf O O O Hf O Hf O Hf O Hf Hf Hf O O O Hf O O Hf Hf O O Hf Hf O O O Hf O O Hf O O Hf O O O O O Hf Hf O O Hf O O Hf O O Hf Hf O O O O O O O O O O O Hf O O O O O O O O O O O O Tm O Nb Tm O O Nb Tm Nb O O O O O Tm O O O Nb Tm O Tm O Nb Nb O O", "tags": "000110000011010101110110011001011111011101001111100011011110010010101010121212222212222122112112112121211122111211212122112212222111211211211122111111111111111111111111111111111111", "positions_angstrom": [[0.76, 0.581, 5.974], [4.452, 4.374, 8.14], [8.65, 3.185, 6.863], [10.175, 4.523, 16.143], [9.358, 4.62, 10.661], [4.683, 7.5, 6.673], [5.706, 1.906, 6.066], [0.191, 9.733, 6.681], [2.17, 0.05, 5.321], [8.631, 1.666, 6.274], [7.432, 7.136, 10.784], [3.684, 7.446, 10.637], [9.533, 9.768, 7.823], [10.054, 6.082, 16.488], [4.379, 6.017, 6.06], [7.756, 2.369, 13.547], [1.183, 1.844, 6.899], [2.207, 10.384, 10.498], [8.459, 3.329, 11.193], [8.35, 1.988, 12.074], [5.341, 3.475, 5.802], [5.807, 10.226, 9.456], [0.114, 10.48, 12.839], [3.704, 10.429, 7.576], [3.813, 7.754, 8.029], [1.417, 0.085, 18.933], [0.18, 4.674, 11.517], [9.352, 4.511, 7.467], [2.787, 3.875, 6.163], [2.877, 6.648, 14.264], [4.206, 8.718, 5.683], [0.837, 9.371, 18.042], [8.617, 6.056, 10.976], [0.7, 3.341, 20.036], [4.213, 7.268, 13.581], [1.457, 8.162, 9.456], [7.197, 1.58, 5.524], [6.338, 6.938, 11.979], [3.184, 4.422, 9.198], [3.743, 4.333, 10.69], [8.646, 0.603, 7.516], [9.972, 9.823, 14.25], [1.56, 3.396, 7.11], [2.054, 3.38, 8.656], [2.859, 7.337, 9.278], [1.598, 0.217, 13.506], [0.505, 4.492, 18.887], [2.963, 1.238, 10.978], [8.43, 2.715, 19.336], [7.62, 7.162, 7.822], [9.89, 1.242, 5.281], [4.726, 0.668, 8.606], [6.726, 10.018, 10.792], [0.654, 4.116, 14.93], [8.622, 8.436, 7.819], [0.914, 9.475, 10.206], [6.945, 6.815, 9.259], [3.955, 1.534, 9.728], [6.417, 7.296, 14.931], [9.582, 4.357, 9.063], [0.354, 4.46, 6.832], [9.836, 1.337, 12.438], [4.675, 0.869, 5.347], [4.265, 4.461, 6.516], [10.246, 10.05, 9.25], [3.661, 10.243, 5.951], [2.387, 5.828, 8.968], [8.454, 5.859, 7.238], [0.176, 9.364, 11.681], [5.608, 1.663, 7.683], [7.771, 8.754, 10.704], [6.298, 7.531, 6.935], [0.086, 4.6, 22.077], [6.555, 1.616, 25.717], [1.565, 5.658, 18.95], [5.117, 1.615, 24.191], [7.0, 2.762, 15.317], [10.372, 5.111, 24.187], [6.229, 10.364, 23.904], [9.0, 5.11, 25.655], [3.703, 6.871, 23.712], [10.367, 1.615, 24.188], [2.216, 8.785, 17.285], [5.114, 8.617, 24.197], [3.701, 10.368, 23.709], [7.702, 10.364, 25.289], [8.961, 3.355, 23.704], [5.602, 8.569, 19.268], [7.705, 6.863, 25.289], [7.705, 3.36, 25.287], [6.477, 2.87, 17.456], [7.001, 7.202, 19.927], [3.744, 8.62, 25.669], [9.269, 3.205, 21.312], [4.034, 9.86, 19.725], [8.955, 6.865, 23.705], [3.837, 0.046, 21.583], [8.226, 10.152, 21.731], [1.303, 8.616, 25.716], [2.282, 1.257, 21.42], [2.452, 6.865, 25.294], [6.131, 3.267, 21.48], [6.238, 3.364, 23.896], [7.64, 1.935, 21.727], [5.67, 1.958, 19.674], [1.911, 3.651, 21.749], [0.988, 3.363, 23.896], [6.56, 5.111, 25.717], [0.607, 0.043, 20.873], [7.242, 5.818, 17.471], [5.455, 5.241, 22.111], [2.454, 3.363, 25.29], [2.484, 5.563, 21.792], [4.76, 8.533, 22.072], [0.981, 6.865, 23.903], [5.801, 10.255, 17.897], [0.979, 10.366, 23.903], [7.099, 6.558, 21.805], [2.45, 10.366, 25.293], [8.996, 8.615, 25.66], [3.61, 3.59, 20.396], [1.434, 9.562, 15.191], [3.745, 1.616, 25.665], [3.71, 3.362, 23.708], [5.653, 6.111, 16.228], [6.23, 6.866, 23.906], [1.308, 5.112, 25.716], [10.366, 8.616, 24.189], [5.121, 5.112, 24.192], [8.011, 0.974, 16.601], [7.238, 9.698, 14.422], [5.943, 4.4, 15.224], [8.951, 10.366, 23.702], [9.209, 0.261, 19.972], [2.973, 2.777, 14.367], [6.556, 8.614, 25.719], [4.998, 1.626, 22.131], [7.472, 8.445, 22.258], [1.303, 1.618, 25.718], [6.786, 10.02, 20.215], [7.246, 0.887, 18.82], [10.359, 1.634, 22.057], [3.749, 5.114, 25.661], [8.995, 1.61, 25.662], [9.429, 5.03, 18.973], [3.465, 2.337, 17.674], [2.196, 8.874, 21.518], [5.386, 1.606, 14.97], [8.11, 8.648, 16.964], [4.222, 4.872, 17.675], [1.914, 2.299, 11.457], [5.79, 9.586, 12.054], [7.514, 0.867, 11.247], [1.426, 3.765, 12.789], [0.027, 9.861, 16.686], [5.729, 8.574, 13.641], [2.651, 3.83, 16.134], [6.221, 4.372, 19.571], [3.962, 7.184, 19.952], [8.501, 9.904, 15.732], [4.391, 5.977, 11.781], [3.217, 7.31, 21.668], [0.672, 3.826, 17.372], [3.97, 1.029, 12.305], [4.45, 9.632, 14.43], [5.0, 7.602, 17.574], [3.296, 6.022, 15.749], [9.034, 7.063, 18.057], [8.709, 3.77, 16.336], [10.093, 9.2, 21.921], [2.755, 0.451, 15.797], [3.819, 1.087, 14.164], [3.647, 0.182, 17.763], [7.858, 4.642, 21.572], [3.016, 6.813, 17.993], [2.653, 5.461, 13.21], [4.546, 3.368, 18.847], [7.643, 4.111, 18.284], [1.76, 7.763, 14.521], [0.058, 8.277, 18.869]]}, "structure_after_r2SCAN": {"cell_angstrom": [10.5, 10.5, 31.0], "elements": "Si O O Si Si Si Si O O Si Si O Si O O O O O O Si O O Si O O O O Si O Si O Si O O O O O O Si O O O Si O Si O Si Si O Si O Si Si O O Si O O O O O O O Si O Si O O O O O O O O O Hf Hf Hf O O O Hf O Hf O Hf O Hf Hf Hf O O O Hf O O Hf Hf O O Hf Hf O O O Hf O O Hf O O Hf O O O O O Hf Hf O O Hf O O Hf O O Hf Hf O O O O O O O O O O O Hf O O O O O O O O O O O O Tm O Nb Tm O O Nb Tm Nb O O O O O Tm O O O Nb Tm O Tm O Nb Nb O O", "tags": "000110000011010101110110011001011111011101001111100011011110010010101010121212222212222122112112112121211122111211212122112212222111211211211122111111111111111111111111111111111111", "positions_angstrom": [[0.76, 0.581, 5.974], [4.452, 4.374, 8.14], [8.65, 3.185, 6.863], [10.111, 4.364, 15.886], [9.414, 4.667, 10.643], [4.683, 7.5, 6.673], [5.706, 1.906, 6.066], [0.191, 9.733, 6.681], [2.17, 0.05, 5.321], [8.631, 1.666, 6.274], [7.495, 7.183, 10.754], [3.77, 7.355, 10.66], [9.533, 9.768, 7.823], [10.004, 5.908, 16.3], [4.379, 6.017, 6.06], [7.666, 2.232, 13.363], [1.183, 1.844, 6.899], [2.267, 10.277, 10.394], [8.543, 3.387, 11.218], [8.385, 1.965, 11.937], [5.341, 3.475, 5.802], [5.78, 10.19, 9.43], [0.104, 10.424, 12.757], [3.704, 10.429, 7.576], [3.813, 7.754, 8.029], [1.499, -0.157, 18.738], [0.279, 4.762, 11.419], [9.352, 4.511, 7.467], [2.787, 3.875, 6.163], [2.957, 6.513, 14.249], [4.206, 8.718, 5.683], [0.92, 9.109, 17.872], [8.648, 6.089, 10.998], [0.714, 3.105, 19.784], [4.563, 6.887, 14.017], [1.479, 8.07, 9.467], [7.197, 1.58, 5.524], [6.394, 7.046, 11.972], [3.192, 4.391, 9.196], [3.703, 4.257, 10.717], [8.646, 0.603, 7.516], [9.969, 9.742, 14.164], [1.56, 3.396, 7.11], [2.054, 3.38, 8.656], [2.909, 7.3, 9.299], [1.595, 0.157, 13.406], [0.496, 4.245, 18.626], [2.926, 1.171, 10.87], [8.445, 2.565, 19.056], [7.62, 7.162, 7.822], [9.89, 1.242, 5.281], [4.726, 0.668, 8.606], [6.788, 10.048, 10.695], [0.617, 3.97, 14.689], [8.622, 8.436, 7.819], [0.937, 9.406, 10.158], [6.958, 6.806, 9.27], [3.948, 1.565, 9.684], [6.919, 7.328, 14.736], [9.582, 4.357, 9.063], [0.354, 4.46, 6.832], [9.818, 1.263, 12.353], [4.675, 0.869, 5.347], [4.265, 4.461, 6.516], [10.269, 10.021, 9.236], [3.661, 10.243, 5.951], [2.426, 5.802, 8.993], [8.454, 5.859, 7.238], [0.204, 9.29, 11.627], [5.608, 1.663, 7.683], [7.84, 8.786, 10.625], [6.298, 7.531, 6.935], [0.14, 4.412, 21.811], [6.605, 1.429, 25.452], [1.683, 5.289, 18.625], [5.167, 1.428, 23.927], [6.917, 2.689, 15.087], [10.423, 4.923, 23.922], [6.28, 10.176, 23.64], [9.05, 4.922, 25.391], [3.754, 6.683, 23.447], [10.417, 1.427, 23.924], [2.281, 8.606, 17.047], [5.165, 8.429, 23.932], [3.752, 10.181, 23.444], [7.753, 10.176, 25.025], [9.012, 3.167, 23.439], [5.74, 8.417, 18.875], [7.755, 6.675, 25.025], [7.756, 3.172, 25.023], [6.43, 2.757, 17.21], [7.14, 7.026, 19.599], [3.794, 8.433, 25.404], [9.301, 3.027, 21.043], [4.158, 9.618, 19.469], [9.006, 6.677, 23.44], [3.921, -0.181, 21.316], [8.291, 9.939, 21.466], [1.353, 8.428, 25.452], [2.368, 1.042, 21.166], [2.503, 6.677, 25.029], [6.151, 3.068, 21.208], [6.288, 3.176, 23.631], [7.685, 1.739, 21.44], [5.717, 1.814, 19.438], [1.957, 3.449, 21.471], [1.039, 3.175, 23.632], [6.611, 4.924, 25.452], [0.684, -0.145, 20.662], [7.276, 5.674, 17.178], [5.47, 5.083, 21.838], [2.504, 3.175, 25.026], [2.531, 5.378, 21.528], [4.84, 8.329, 21.838], [1.032, 6.677, 23.639], [5.842, 10.156, 17.627], [1.03, 10.178, 23.638], [7.113, 6.365, 21.495], [2.5, 10.178, 25.028], [9.046, 8.427, 25.395], [3.705, 3.411, 20.211], [1.429, 9.431, 15.041], [3.796, 1.428, 25.401], [3.761, 3.174, 23.443], [5.825, 6.148, 15.768], [6.28, 6.678, 23.641], [1.359, 4.925, 25.452], [10.417, 8.428, 23.924], [5.172, 4.925, 23.928], [8.147, 0.861, 16.535], [7.213, 9.784, 14.39], [5.965, 4.359, 14.872], [9.002, 10.178, 23.438], [9.315, 0.092, 19.762], [2.976, 2.679, 14.19], [6.606, 8.426, 25.455], [5.066, 1.404, 21.873], [7.531, 8.234, 21.979], [1.353, 1.431, 25.453], [6.882, 9.816, 19.925], [7.307, 0.766, 18.607], [10.435, 1.477, 21.815], [3.799, 4.926, 25.397], [9.046, 1.422, 25.398], [9.457, 4.855, 18.788], [3.425, 2.173, 17.531], [2.289, 8.652, 21.253], [5.317, 1.484, 14.886], [8.054, 8.606, 17.028], [4.309, 4.698, 17.431], [1.806, 2.166, 11.32], [5.943, 9.661, 12.033], [7.578, 0.927, 10.992], [1.566, 3.76, 12.588], [0.024, 9.586, 16.572], [5.9, 8.553, 13.546], [2.533, 3.617, 16.002], [6.273, 4.235, 19.345], [4.109, 6.983, 19.682], [8.515, 9.775, 15.697], [4.513, 5.86, 11.778], [3.323, 7.085, 21.384], [0.533, 3.565, 17.117], [3.942, 0.953, 12.179], [4.437, 9.465, 14.201], [5.032, 7.461, 17.189], [2.94, 5.764, 15.693], [9.031, 6.904, 17.934], [8.644, 3.617, 16.047], [10.157, 9.0, 21.692], [2.717, 0.341, 15.645], [3.774, 0.956, 14.022], [3.687, 0.024, 17.554], [7.893, 4.461, 21.34], [3.071, 6.601, 17.76], [2.77, 5.489, 13.043], [4.572, 3.244, 18.586], [7.631, 3.988, 18.016], [1.955, 7.75, 14.255], [0.234, 7.956, 18.702]]}, "notes_on_the_results": {"known_limit": "Where our DFT code holds a lanthanide's 4f shell in the core, it uses pslibrary's PAW files with an added f projector. That projector was set by agreement with VASP, so a repeat in VASP isn't wholly independent. "}, "run_times": ["melt and quench of 2 cells with the learned potential PET-MAD, 64 runs (180 atoms): 2,581 to 5,042 s each on 4 vCPUs (AMD EPYC, Intel Xeon).", "r²SCAN relaxation in our DFT code, 128 runs (180 atoms): 157 to 736 s each on 16 vCPUs (AMD EPYC, Intel Xeon).", "HSE06 single point in our DFT code, 4 runs (180 atoms): 952 to 1,019 s each on 16 vCPUs (AMD EPYC)."]}